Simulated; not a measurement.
{"material": "amorphous Hf₈₂Lu₁₈ oxynitride with 50% N", "nominal_atomic_percent": {"Hf": 32.44, "Lu": 7.12, "N": 30.22, "O": 30.22}, "how_its_cells_were_made": "The learned potential PET-MAD-S 1.6 cooled 6 melts of about 98 atoms (starting temperature 4400 to 4500 K) at 96 to 99 K/ps, with its pressure corrected to DFT's, to 45% of their starting temperature, and then to 300 K in a few ps. VASP, in r²SCAN+rVV10 without spin, then relaxed each glass's atoms and volume at 0 K. Springs kept the hot anions from pairing. So fast a quench leaves more disorder than a real glass has, and the composition may really crystallise or unmix.", "cell": "Number 4 of 6. One cell's values scatter about the glass's.", "atoms_in_the_cell": {"Hf": 34, "Lu": 7, "N": 31, "O": 32}, "structure": {"method": "A learned potential's quench, last relaxed in r²SCAN+rVV10 by our DFT code.", "cubic_cell_side_angstrom": 10.94, "positions_angstrom": {"Hf": [[5.15, 0.86, 8.35], [4.4, 8.82, 9.12], [3.75, 6.04, 6.95], [7.85, 0.6, 4.21], [4.15, 0.8, 5.23], [0.23, 1.46, 4.53], [10.01, 10.03, 6.46], [2.99, 1.59, 1.69], [10.52, 3.36, 7.09], [9.37, 7.9, 4.35], [0.66, 2.46, 10.18], [1.46, 0.74, 7.47], [6.36, 7.92, 1.11], [8.81, 6.09, 6.76], [1.39, 9.31, 3.31], [0.67, 5.79, 4.93], [8.46, 8.51, 9.36], [2.97, 8.89, 6.36], [8.84, 3.75, 4.57], [5.96, 6.1, 4.8], [3.34, 3.09, 7.78], [8.16, 5.71, 2.09], [0.32, 7.03, 0.47], [6.56, 3.43, 7.43], [6.41, 6.19, 9.3], [6.16, 0.13, 0.76], [3.34, 8.74, 1.02], [3.71, 5.94, 2.58], [8.69, 1.99, 1.42], [5.83, 3.38, 0.08], [2.75, 3.45, 4.52], [0.74, 10.23, 10.7], [4.74, 8.9, 3.7], [2.75, 5.17, 10.57]], "Lu": [[0.78, 7.2, 8.11], [6.66, 9.18, 6.53], [8.8, 0.94, 9.12], [9.14, 4.81, 10.22], [9.14, 9.74, 1.61], [0.52, 3.97, 2.11], [5.75, 3.23, 3.16]], "N": [[4.01, 2.0, 3.63], [0.75, 5.8, 9.83], [5.7, 7.07, 3.01], [10.72, 10.31, 4.29], [7.37, 6.29, 0.25], [2.22, 1.66, 5.81], [4.8, 7.6, 10.75], [3.06, 9.97, 4.65], [8.5, 3.98, 6.61], [7.62, 0.31, 2.3], [3.13, 7.59, 8.13], [0.38, 9.0, 1.4], [4.98, 1.82, 1.12], [4.47, 4.79, 4.24], [10.03, 5.66, 1.32], [9.5, 5.82, 4.44], [7.62, 9.34, 0.1], [5.79, 5.41, 7.11], [0.05, 3.61, 5.05], [1.99, 3.49, 0.48], [4.51, 10.11, 7.25], [8.53, 9.92, 7.94], [5.15, 9.55, 1.8], [1.91, 5.07, 3.41], [7.53, 3.71, 1.48], [4.52, 4.78, 0.93], [8.46, 6.49, 8.71], [3.09, 7.96, 2.91], [9.43, 2.02, 3.43], [10.41, 1.19, 6.58], [4.86, 2.28, 6.63]], "O": [[8.36, 7.9, 2.59], [1.15, 9.68, 7.1], [1.26, 2.91, 8.23], [7.23, 4.86, 3.85], [7.07, 1.46, 7.94], [4.73, 7.72, 5.65], [1.48, 2.23, 3.05], [7.55, 7.32, 5.64], [2.62, 4.44, 6.33], [9.82, 0.39, 0.33], [3.51, 4.94, 8.71], [10.82, 5.47, 7.03], [5.92, 10.51, 4.75], [5.0, 2.84, 9.14], [2.52, 9.39, 10.15], [7.4, 1.56, 10.71], [2.0, 7.02, 5.98], [1.6, 1.02, 0.23], [2.3, 6.69, 0.91], [3.07, 1.21, 8.61], [8.37, 9.75, 5.2], [6.32, 8.14, 8.48], [5.17, 10.6, 9.95], [10.07, 7.88, 6.43], [10.19, 3.07, 0.55], [9.73, 2.99, 9.02], [2.58, 10.51, 1.93], [0.17, 0.53, 9.11], [7.06, 4.22, 9.37], [10.53, 8.43, 9.78], [7.07, 2.37, 4.7], [0.38, 7.6, 3.88]]}}, "density": {"method": "The volume that VASP's r²SCAN+rVV10 gave after the learned potential's quench.", "known_error": "It was 4% from the measured density (root mean square) in 45 oxide glasses and dense films.", "g_per_cm3": 10.4}, "thermal_conductivity": {"method": "Calculated by the harmonic theory of Allen and Feldman, in r²SCAN+rVV10 without spin, by our plane-wave PAW DFT code. That relaxed the cell's atoms again at its volume, to 0.003 eV/Å, and found its force constants by perturbation theory, at 500 eV and Γ. They were interpolated to 4×4×4 wavevectors, with the long-ranged forces of the Born charges. A mode's diffusivity sums its couplings to the others by the heat flux, and we gave that sum's delta function a Gaussian's standard deviation of 1.1 meV, which is four spacings of the lower half of the modes. The modes have Bose–Einstein statistics, and the structure is frozen at every temperature. Anharmonicity, the long free paths of sound waves, any electrons' heat and a film's interfaces are left out.", "known_error": "It usually reads low, and it failed its check on films. For about 55 bulk oxide glasses at room temperature, it gave a median 0.8 of the measured value, and 0.65 to 1.1 for eight in ten. About a quarter of those were measured as diffusivities, which we multiplied by our own heat capacities. For 19 oxide and nitride films the median was 0.8 too, but that range was 0.5 to 1.6, and it predicted the changes between one laboratory's films no better than assuming none. In–Zn and In–Ga–Zn oxides read 0.45 to 0.75, and no oxide of Hf or Zr could be checked. Other temperatures are nearly unchecked, and the cold values can be much lower still, as Si₃N₄'s was at 100 K.", "at_300_k_w_per_m_k": 0.857, "along_x_y_and_z_at_300_k_w_per_m_k": [0.811, 0.941, 0.819], "by_temperature_w_per_m_k": {"100 K": 0.434, "150 K": 0.587, "200 K": 0.706, "250 K": 0.794, "300 K": 0.857, "400 K": 0.936, "500 K": 0.98, "600 K": 1.01}}, "dielectric_response": {"method": "Perturbation theory in r²SCAN+rVV10 by our DFT code, on a shifted 2×2×2 mesh, with the ions' part from the harmonic modes at Γ. One soft mode can dominate that part in a cell.", "known_error": "These weren't themselves checked against measurements. In 356 oxide cells both constants were a median 2% above those of a method in VASP, whose static constant erred by about 25% against measured oxides. That one was 1.6 to 1.8 times too high for five of nine films with much La or Zr, and only 0.4 to 0.6 of the four highest measured constants, those of Nb₂O₅, SrTa₂O₆, LaLuO₃ and a bismuth borate.", "electronic_dielectric_constant": 6.24, "static_dielectric_constant": 31.2, "mean_born_charges_e": {"Hf": 4.96, "Lu": 3.8, "N": -3.42, "O": -2.79}}, "run_times": ["r²SCAN+rVV10 relaxation, perturbation theory with a field and Allen–Feldman sums in our DFT code (104 atoms): 1,098 s on 16 vCPUs (AMD EPYC)."]}